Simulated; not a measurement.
{"formula": "Ge2SiS4", "space_group": "P2_1/c", "property": "point defect", "of": {"defect": "Ge on Si's site"}, "method": {"name": "HSE06 supercell at one k-point, with the atoms held where r²SCAN+rVV10 left them after a search in PBEsol, and corrected for its size", "program": "VASP 6.6.1, with our DFT code for the band gap and the permittivities, and pydefect 0.10.1 for the correction", "known_error": "This sort of defect wasn't checked systematically, but donors' levels deeper than 0.1 eV were 0.3 eV from measured ones on average, and anion vacancies' 0.5 eV; it binds localised holes less deeply than our study in r²SCAN, by up to 2 eV in the widest gaps."}, "notes": ["Charges from +2 to −2 were calculated, in a supercell of 56 atoms whose images lie 10.9 Å apart. There, at one mean-value k-point, away from Γ, VASP relaxed 18 defect structures with PBEsol, and then, with r²SCAN+rVV10, the best at each charge that the defect held. A relaxation stops, often at its first step in the second functional, once it is predicted to gain under 4 meV more in the first or 8 meV in the second, and that gain is counted. One that runs out of steps may have up to 50 meV left. The size correction (after Kumagai and Oba) uses a static permittivity of 11.1 to 12.5 by axis.", "An electron that might trap itself beside it wasn't sought. Only the nearest neighbours are listed, so longer bonds may be left out.", "The remaining notes are on the crystal's structure and ground state.", "The gap in r²SCAN+rVV10 is typically 20 to 30% too narrow, by our tests."], "caution": "Some of these results are doubtful; see the notes after them.", "values": {"host_band_gap_eV": 3.04, "stable_charges": null, "transition_levels": [{"charges": "+1/0", "above_valence_band_eV": null, "below_conduction_band_eV": null}, {"charges": "0/-2", "above_valence_band_eV": 2.17, "below_conduction_band_eV": 0.88}]}, "structure": {"cell": {"a": 8.015, "b": 8.38, "c": 10.923, "beta": 117.37}, "sites": [["Ge", "4e", 0.0347, 0.1679, 0.2803], ["Ge", "4e", 0.4754, 0.747, 0.9026], ["Si", "4e", 0.1997, 0.7179, 0.5298], ["S", "4e", 0.0659, 0.1902, 0.6043], ["S", "4e", 0.1939, 0.6237, 0.7101], ["S", "4e", 0.2487, 0.5411, 0.4064], ["S", "4e", 0.4319, 0.6296, 0.0857]], "relaxed_in": "r²SCAN+rVV10", "starting_structure": "a guess, made by putting other elements into another crystal's structure, and relaxing or resizing it with learned potentials"}, "ground_state": {"method": "r²SCAN+rVV10", "program": "our DFT code", "energy_above_hull_meV_per_atom": 56, "magnetic_order": "none"}, "notes_on_the_results": {"notes": ["VASP then ran HSE06 on five of the defect's structures and on the perfect cell, with the atoms held. Those are the states that were stable in r²SCAN or might become so, and the hybrid hasn't tested any other charge. The valence-band top is the perfect cell's highest level, moved by r²SCAN's step from its k-point to the true top, and the gap of 3.0 eV is HSE06's by our DFT code.", "A carrier is widely spread in the hybrid. In so small a cell its exchange with itself and the size correction then make its level too deep, so that isn't settled.", "As the Fermi level rises through the gap, the defect's charge seems to go from +1 to 0, then −2. (+1/0) isn't settled, and came out 0.08 eV above the valence-band top and 2.96 eV below the conduction-band bottom. (0/−2) lies 2.17 eV above the valence-band top and 0.88 eV below the conduction-band bottom. It takes more than one electron at once (negative U), and there the charge −1 lies 0.51 eV higher.", "Counting from the valence-band top, the study from r²SCAN+rVV10's energies, in the same gap, has (+1/0) at 0.18 eV; (0/−2) at 2.05 eV. That study's energy at a charge of +1 isn't plain r²SCAN's, whose self-interaction tends to spread a carrier. The trapped hole's energy is taken from its orbital, as calculated in the same structure without that carrier.", "At a charge of 0, it has 4 S at 2.19 to 2.26 Å, where Si had 4 S at 2.10 to 2.16 Å. At a charge of +1, with one unpaired electron and 84% of the atoms' spin on one Ge and three S, it has 4 S at 2.18 to 2.24 Å, where Si had 4 S at 2.10 to 2.16 Å. At a charge of −2, it has 3 S at 2.32 to 2.47 Å, where Si had 4 S at 2.10 to 2.16 Å (of which 1 S is now 2.89 Å away), and lies 0.7 Å off the site, and one Ge atom has moved 1.3 Å towards the defect's site.", "At a charge of +1 a carrier has a wide orbital, which in so small a cell gains up to 0.10 eV too much by exchange with itself, so it may be bound that much less.", "HSE06 often makes so wide a gap too narrow, by a few tenths of an eV or, in the widest, by over 2 eV, so levels may lie further from one edge or both than is given, and one just inside the true gap may be missed."]}, "run_times": {"this_property": ["Our DFT code, r²SCAN single point (28 atoms, 16 k-points): 12 s on 4 vCPUs (AMD EPYC).", "Our DFT code, r²SCAN single point (28 atoms, 60 k-points): 12 s on 16 vCPUs (AMD EPYC).", "Our DFT code, r²SCAN single point with band energies, 3 runs (28 atoms, 16 k-points): from 14 s (bands at 34 k-points) to 20 s (bands at 50 k-points) on 16 vCPUs (AMD EPYC), summing to 51 s.", "Our DFT code, HSE06 single point with band energies (28 atoms, 20 k-points, bands at 3 k-points): 3.9 min on 32 vCPUs (AMD EPYC).", "Our DFT code, r²SCAN single point with band energies (28 atoms, 30 k-points, bands at 4 k-points): 8 s on 16 vCPUs (AMD EPYC).", "Our DFT code, r²SCAN DFPT Γ-point phonons, permittivity and Born charges with their ground state (28 atoms, 24 k-points, further k-points of its own for the field's response): 1.9 min on 16 vCPUs (AMD EPYC).", "pydefect, finite-size charge corrections, 25 runs: 2 to 3 s each on 4 vCPUs, summing to 52 s.", "Its runs, timed or not, include those on the perfect crystal, and the semilocal search for the defect's structures."]}}